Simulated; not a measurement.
{"formula": "HgCd7Te8", "space_group": "F-43m", "property": "doping limits", "method": {"name": "r²SCAN+rVV10 supercells of the charged native defects, at one k-point, corrected for their size, and set against HSE06's band edges, with the energies of some that come near setting a limit from a larger supercell of 128 atoms", "program": "VASP 6.6.1, with our DFT code for the band edges and the permittivity, and pydefect 0.10.1 for the correction", "known_error": "Where two crystals' limits differed by 0.75 eV or more, the one with the lower value had reached the higher measured carrier density in 26 of 26 p-type pairs, mostly against three oxides, and 36 of 47 n-type ones, and in wide gaps the limits can be too hopeful by 0.7 eV or more."}, "notes": ["The limits are from vacancies of Hg, Cd and Te; interstitial Hg, Cd and Te; the antisites Te on Hg, Te on Cd, Hg on Te and Cd on Te. Net charges are in brackets, with any spin. With its electrons paired, each is taken at its usual charges, or, if it has none, at growing charges of both signs, up to one that is too great for it, and beyond 4 only as far as its ions' full charges lead. Unpaired electrons are tried where one of those states has a level for them. A listed state needn't be the defect's stable one anywhere in the gap, and at a high charge may include carriers that the host traps beside it. The supercell has 64 atoms, and its images lie 13.0 Å apart. There, at one mean-value k-point, away from Γ, VASP relaxed 86 defect structures with PBEsol, and then, with r²SCAN+rVV10, each defect's best at each charge that it held. A relaxation stops, often at its first step in the second functional, once it is predicted to gain under 4 meV more in the first or 8 meV in the second, and that gain is counted. One that runs out of steps may have up to 50 meV left. The size correction (after Kumagai and Oba) uses a static permittivity of 11.7.", "A limit is the Fermi level at which the first of these native defects costs nothing, and says nothing of whether a dopant dissolves or is shallow.", "The remaining notes are on the crystal's structure and ground state.", "Without spin–orbit coupling, a narrow gap in r²SCAN+rVV10 of a compound of Sb, Te, Hg or Tl can be too wide as well as too narrow.", "With spin–orbit coupling a gap in r²SCAN+rVV10 is usually too narrow, so it needn't be nearer the real one than the gap without."], "caution": "Some of these results are doubtful; see the notes after them.", "structure": {"cell": {"a": 13.037}, "sites": [["Hg", "4a", 0, 0, 0], ["Cd", "4b", 0.5, 0.5, 0.5], ["Cd", "24g", 0.0003, 0.25, 0.25], ["Te", "16e", 0.375, 0.375, 0.375], ["Te", "16e", 0.8747, 0.8747, 0.8747]], "relaxed_in": "r²SCAN+rVV10", "starting_structure": "an ordered model of a disordered alloy, made by putting other elements into a structure from the Materials Project or the Crystallography Open Database and relaxing it with the learned potential PET-OMat"}, "values": {"host_band_gap_eV": 1.28, "p_type_limit_above_valence_band_eV": -0.11, "n_type_limit_below_conduction_band_eV": -0.09, "growth_for_these_limits": "the best for each doping"}, "ground_state": {"method": "r²SCAN+rVV10", "program": "our DFT code", "energy_above_hull_meV_per_atom": 2, "magnetic_order": "none"}, "notes_on_the_results": {"notes": ["Aligned by the mean electrostatic potential, HSE06's valence-band top lies 0.22 eV below r²SCAN+rVV10's, and its conduction-band bottom 0.21 eV above r²SCAN+rVV10's, whose gap is 0.85 eV with the supercell's settings. These values leave out spin–orbit coupling, which narrows the ground state's gap by 0.25 eV. The chemical potentials are bounded by the crystal's competing phases, calculated in our DFT code with r²SCAN+rVV10 at 0 K. Any lower form of its own formula is ignored. These energies put the crystal 2 meV per atom above its competing phases of other formulas, which is within the functional's error, so it is taken as level with them, which narrows the chemical potentials' range or fixes them.", "With r²SCAN+rVV10, VASP also relaxed the defects that come within 0.2 eV of setting a limit in a larger supercell, of 128 atoms whose images lie 18.4 Å apart, and corrected them likewise. That changed their energies by +0.06 eV for interstitial Cd (2+), +0.06 eV for interstitial Hg (2+), −0.04 eV for the Cd vacancy (2−) and −0.02 eV for the Hg vacancy (2−). The results include those changes, while the structures and the other defects' energies are the first cell's. The first cell alone gave a p-type limit of −0.08 eV and an n-type limit of −0.11 eV. In our tests, doubling the cell once more moved such defects' pinning levels by 0.03 eV on average, either way, and by 0.16 at most.", "p-type limit: −0.11 eV, counted from the valence-band top into the gap, and so inside the band. Only with the Fermi level there would interstitial Cd (2+) cost nothing. By HSE06's edges that is too near the edge to tell whether p-type doping is hindered. This is with chemical potentials, counted from the elements at 0 K, of −0.32 eV for Hg, −1.03 eV for Cd and 0.00 eV for Te, in equilibrium with elemental Te, solid CdTe from the Materials Project and solid HgTe from the Materials Project.", "In that growth, with the Fermi level at the valence-band top, the formation energies, in the order in which the donors would pin it, are 0.23 eV for interstitial Cd (2+), 0.31 eV for interstitial Hg (2+), 0.81 eV for Te on Cd (2+), 0.83 eV for Te on Hg (2+), 1.07 eV for Hg on Te (2+), 1.11 eV for the Te vacancy (2+), 2.36 eV for Cd on Te (4+), 0.90 eV for Te on Cd (+, spin 1/2), 0.92 eV for Te on Hg (+, spin 1/2), 1.01 eV for interstitial Hg (+, spin 1/2) and 2.26 eV for Cd on Te (2+). Where a defect costs more at a greater charge, by these energies it never takes that charge with the Fermi level in the gap. Interstitial Cd (2+) has 4 Te at 2.90 Å and 6 Cd at 3.32 to 3.37 Å.", "n-type limit: −0.09 eV, counted from the conduction-band bottom into the gap, and so inside the band. Only with the Fermi level there would the Cd vacancy (2−) cost nothing. By HSE06's edges that is too near the edge to tell whether n-type doping is hindered. This is with chemical potentials, counted from the elements at 0 K, of 0.00 eV for Hg, −0.71 eV for Cd and −0.32 eV for Te, in equilibrium with elemental Hg, solid CdTe from the Materials Project and solid HgTe from the Materials Project.", "In that growth, with the Fermi level at the conduction-band bottom, the formation energies, in the order in which the acceptors would pin it, are 0.17 eV for the Cd vacancy (2−), 0.22 eV for the Hg vacancy (2−), 1.89 eV for the Te vacancy (2−), 3.28 eV for Hg on Te (3−, spin 1/2), 4.63 eV for Hg on Te (4−), 2.43 eV for Hg on Te (2−), 4.94 eV for Cd on Te (4−), 4.12 eV for Cd on Te (3−, spin 1/2), 3.47 eV for Cd on Te (2−), 1.96 eV for the Te vacancy (−, spin 1/2), 3.92 eV for interstitial Te (2−) and 3.47 eV for Cd on Te (−, spin 1/2). Where a defect costs more at a greater charge, by these energies it never takes that charge with the Fermi level in the gap. Around the Cd vacancy (2−), its 4 nearest Te (at first 2.82 Å away) move about 0.3 Å inwards.", "Te on Hg (4+), Te on Hg (3+), Te on Cd (4+), Te on Cd (3+), Hg on Te (4+) and Hg on Te (3+) are left out, since each doesn't hold that charge here, and takes electrons from the valence band or from distant atoms. Interstitial Te (−) and Hg on Te (−) are left out, since each doesn't hold that charge here, and gives electrons to the conduction band or to distant atoms. Whether a defect holds a charge was tested only in PBEsol or r²SCAN, so a state that is left out might be held with the Fermi level between r²SCAN's band edge and HSE06's. Both limits lie beyond r²SCAN's own band edges, so such a state could pin the Fermi level sooner. A hole or an electron in a wide orbital that is made of a band's own states is taken to move with that band's edge from r²SCAN to HSE06. The formation energies above include that change, which is 0.42 eV for interstitial Te (2−), 0.42 eV for Hg on Te (4−) and 0.21 eV for Cd on Te (−, spin 1/2).", "The remaining notes are on the crystal's structure and ground state.", "The ground state's band edges weren't searched for again with spin–orbit coupling, so its gap with that may be too wide."]}, "run_times": {"this_property": ["Our DFT code, r²SCAN single point, 2 runs (16 atoms): 5 s (16 k-points) and 16 s (4×4×4 k-mesh) on 4 vCPUs (AMD EPYC).", "Our DFT code, r²SCAN single point with band energies (16 atoms, 4×4×4 k-mesh, bands at 20 k-points): 15 s on 16 vCPUs (AMD EPYC).", "Our DFT code, r²SCAN single point with band energies, 2 runs (16 atoms, 4×4×4 k-mesh): 23 s (bands at 2 k-points) and 26 s (bands at 4 k-points) on 4 vCPUs (AMD EPYC).", "Our DFT code, HSE06 single point with band energies (16 atoms, 3×3×3 k-mesh, bands at 1 k-point): 93 s on 16 vCPUs (AMD EPYC).", "Our DFT code, r²SCAN DFPT Γ-point phonons, permittivity and Born charges with their ground state (16 atoms, 4×4×4 k-mesh, further k-points of its own for the field's response): 3.0 min on 16 vCPUs (AMD EPYC).", "pydefect, finite-size charge corrections, 113 runs: 2 to 3 s each on 4 vCPUs, summing to 4.1 min.", "Its runs, timed or not, include those on the perfect crystal, and any on an element, but not those behind its hull of competing phases."]}}